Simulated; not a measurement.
{"formula": "MgSn2O3", "space_group": "Pnma", "property": "point defect", "of": {"defect": "interstitial Sn"}, "method": {"name": "r²SCAN supercell at one k-point, searched from several starting structures in PBEsol, relaxed in VASP, given its energies by single points in our DFT code, corrected for its size, and set against HSE06's band edges", "program": "VASP 6.6.1 for the supercells' structures, with our DFT code for their energies, our DFT code for the band edges and the permittivity, and pydefect 0.10.1 for the correction", "known_error": "This sort of defect wasn't checked systematically, but donors' levels deeper than 0.1 eV were 0.4 eV from measured ones on average, and anion vacancies' 0.6 eV; formation energies were 0.5 eV off for Schottky and Frenkel pairs, nearly all in halides, and a like calculation of neutral oxygen vacancies was 0.8 eV off. All those tests but the oxygen vacancies' had VASP's energies for the supercells, and not our DFT code's. The cells weren't relaxed again in our DFT code, which would usually change the energies only slightly. A capture's relaxation and emission peak are more sensitive to that."}, "notes": ["Charges from +4 to 0 were calculated, in a supercell of 96 atoms whose images lie 9.6 Å apart. There, at one mean-value k-point, away from Γ, VASP relaxed 20 defect structures with PBEsol, and then, with r²SCAN, the best at each charge that the defect held. A relaxation stops, often at its first step in the second functional, once it is predicted to gain under 4 meV more in the first or 8 meV in the second, and that gain is counted. One that runs out of steps may have up to 50 meV left. The size correction (after Kumagai and Oba) uses a static permittivity of 12 to 20 by axis.", "The remaining notes are on the crystal's structure and ground state.", "The gap in r²SCAN is typically 20 to 30% too narrow, by our tests."], "caution": "Some of these results are doubtful; see the notes after them.", "values": {"host_band_gap_eV": 1.62, "stable_charges": null, "transition_levels": [{"charges": "+2/0", "above_valence_band_eV": null, "below_conduction_band_eV": null}], "formation_energy_with_fermi_level_at_valence_band_top_eV": {"+4": 2.91, "+3": 3.21, "+2": 2.73, "+1": null, "0": 4.31}, "formation_energy_with_fermi_level_in_mid_gap_eV": null, "growth_for_these_energies": {"favours_the_defect": "most", "chemical_potentials_from_elements_at_0_K_eV": {"Sn": 0.0}, "in_equilibrium_with": ["the phases into which the crystal would decompose, in its place", "elemental Sn"]}}, "structure": {"cell": {"a": 6.298, "b": 3.62, "c": 16.485}, "sites": [["Mg", "4c", 0.2205, 0.25, 0.1681], ["Sn", "4c", 0.2677, 0.25, 0.5037], ["Sn", "4c", 0.3571, 0.25, 0.8326], ["O", "4c", 0.0409, 0.25, 0.2675], ["O", "4c", 0.088, 0.25, 0.0513], ["O", "4c", 0.1771, 0.25, 0.6346]], "relaxed_in": "r²SCAN", "starting_structure": "a calculated one from the Open Quantum Materials Database"}, "ground_state": {"method": "r²SCAN", "program": "our DFT code", "energy_above_hull_meV_per_atom": 101, "magnetic_order": "none"}, "notes_on_the_results": {"notes": ["Aligned by the mean electrostatic potential, HSE06's valence-band top lies 0.23 eV below r²SCAN's, and its conduction-band bottom 0.12 eV above r²SCAN's, whose gap is 1.27 eV with the supercell's settings. These values leave out spin–orbit coupling, which hardly changes the ground state's gap. Unless it is said below, a deep level stays put while those edges move, so its depth changes by that edge's shift.", "The formation energies and levels are from single points in our DFT code with r²SCAN, at the same k-point, on the structures that VASP relaxed: the perfect cell's and the defect's at charges of +4, +3, +2, +1 and 0. The elements' energies are our DFT code's too, as the chemical potentials are. The structures, the spins, the orbitals that decide which states count and the relaxation that follows a capture are VASP's. So are r²SCAN's own gap and band edges above.", "A charge between +2 and 0 may be stable too.", "At a charge of +2, it has 3 O at 2.12 to 2.32 Å, and one O atom has moved 1.2 Å away from it. At a charge of 0, it has 2 O at 2.08 to 2.18 Å, and 2 O atoms have moved 1.0 to 1.2 Å off their sites.", "At a charge of +4 it or the atoms near it can rearrange, but the best such structure that was found misses being stable by 0.18 eV where it comes nearest: it has 5 O at 2.10 to 2.21 Å.", "These energies put the crystal 101 meV per atom above its competing phases of other formulas, so it is taken as level with them, which narrows the chemical potentials' range or fixes them.", "No run was made at a negative charge, since the search stops where PBEsol shows no level of the defect's own for more electrons, so such a state isn't ruled out.", "O₂ is taken as no richer than at 1000 K and 1 bar, and all else is at 0 K. No growth is in equilibrium with so unstable a crystal. Its own atoms' chemical potentials are on average 0.10 eV higher than those that are used, and one element's may be many times that, which would shift the formation energies, but not the levels.", "The size correction reaches 2.0 eV, so the energy at a charge of +4 is less sure. Each charge's spin was chosen at a k-point that splits degenerate levels, and in PBEsol unless another came close there, so a higher one may be the true one. Only its likeliest places were calculated, so a lower one may have been missed. Only the nearest neighbours are listed, so longer bonds may be left out.", "At some charges this defect may be lower with a carrier that traps itself beside it, since such a trap wasn't sought at every charge. So the values that this is likeliest to change aren't given, and the others are for the structures that were found."]}, "run_times": {"this_property": ["Our DFT code, r²SCAN single point (24 atoms, 30 k-points): 14 s on 4 vCPUs (AMD EPYC).", "Our DFT code, HSE06 single point with band energies (24 atoms, 64 k-points, bands at 1 k-point): 2.7 min on 32 vCPUs (AMD EPYC).", "Our DFT code, r²SCAN single point with band energies (24 atoms, 64 k-points, bands at 4 k-points): 30 s on 4 vCPUs (AMD EPYC).", "Our DFT code, r²SCAN DFPT Γ-point phonons, permittivity and Born charges with their ground state (24 atoms, 48 k-points, 231-point k-mesh for the density and further k-points of its own for the field's response): 4.8 min on 16 vCPUs (AMD EPYC).", "pydefect, finite-size charge corrections, 20 runs: 2 to 3 s each on 4 vCPUs, summing to 48 s.", "Our DFT code, r²SCAN single point, 6 runs (1 k-point): from 42 s (97 atoms, charged cell) to 87 s (97 atoms, spin-polarised, charged cell) on 4 vCPUs (Intel Xeon), summing to 5.6 min.", "Its runs, timed or not, include those on the perfect crystal, and any on an element, but not those behind its hull of competing phases."]}}